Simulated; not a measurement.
{"formula": "AlSb", "crystal": "AlSb", "space_group": "F-43m", "property": "how much a point defect lowers the lattice thermal conductivity", "of": {"defect": "O on Sb's site", "site": "4c (0.25, 0.25, 0.25)", "charge": -1, "unpaired_electrons": 0, "guest's_distance_from_that_site_in_r²SCAN_Å": 0.86, "masses_amu": {"O": 16.0, "Sb": 121.8}, "1e20_per_cm3_as_percent_of_the_atoms": 0.3}, "series": ["Defects on Sb's site in AlSb, at a charge of −1, as scatterers of heat", "O on Sb's site in AlSb, at each charge, as a scatterer of heat", "O on Sb's site in different crystals, at a charge of −1, as a scatterer of heat"], "method": {"programs": "VASP 6.6.1 for the forces, phono3py 4.13 for three-phonon scattering and the Boltzmann equation, FourPhonon 1.3 for four-phonon scattering, and our own scripts for the sum over the three lowest branches, isotope scattering (by Tamura's formula), relaxations, force constants and T-matrix", "steps": ["The defect's spin and starting structure were taken from a separate search of ours in VASP, among several structures. By that search's energies in r²SCAN+rVV10, set against HSE06's band edges, this is its stable charge for Fermi levels from 0.69 to 1.76 eV above the valence-band top, in a gap of 1.76 eV.", "It was relaxed in r²SCAN in supercells of 64 and 216 sites, and from r²SCAN's structure in HSE06 and in PBEsol in 64, each at that method's own lattice constants, in a uniform background charge. Since one k-point can distort a defect in the small supercell, r²SCAN relaxed it there with 4 symmetric ones, and the force that one alone then leaves was taken out of the other two methods' relaxations. Its distances and stretching constants are given for the large supercell in r²SCAN, and for the small one in the other two.", "In each of those, force constants were calculated for the guest and its first neighbours, and for any far-moved or spin-bearing atoms and their neighbours, by moves of ±0.02 Å, with symmetry used for equivalent atoms. In r²SCAN's small supercell that was done for the nearest 18 atoms, out to about the second neighbours, and every method takes the outer ones' part from there. HSE06 and PBEsol take the change from the small supercell to the large one from r²SCAN. Further out, to about 12 Å, the change in the force constants comes from the defect's strain and the pure crystal's third-order constants.", "Each phonon's rate of scattering is the T-matrix's, which holds to all orders for one defect in an endless crystal (after Mingo and others, 2010). It's averaged over the defect's orientations, multiplied by the concentration, and added to the phonon's other rates. A rate that is given for a frequency is a weighted mean over the phonons within about 12% of it, each scaled to it as the fourth power (or within about 20% and as the square, for the pure crystal's). So near a sharp resonance it can be far from the rate at that very frequency. Mass and bonds interfere, so their separate parts don't add up to the whole. A resonance here is a frequency at which one scattering channel's phase shift rises through an odd multiple of π/2, where that channel scatters as strongly as it can. It may be sharp or very broad, and is counted only if the shift goes on by at least 0.1π before it falls back. The shifts are found with the crystal's spectrum smoothed over about 0.2% of its highest frequency, so a resonance that needs a sharper feature of that spectrum, such as a flat band's edge, isn't counted. In 200 tests on coarser grids of frequencies and wavevectors, 96% gave the same result within 3%. In the others the lowest resonance moved by up to 60%, or was found on only one grid.", "The pure crystal was relaxed in each method, at 0 K and with no thermal expansion. HSE06's was relaxed in r²SCAN with the hybrid's change in the forces and stress added, as found in a supercell of 64 atoms.", "Its harmonic force constants come from moving each atom by ±0.02 Å, in r²SCAN in a supercell of 216 atoms. HSE06's and PBEsol's are those, plus the method's own difference from r²SCAN in 64 atoms. Each supercell has one k-point, away from Γ, and a cutoff of 420 eV. The dipoles' long-range part has VASP's Born charges in PBEsol, and the electronic permittivity in r²SCAN from our DFT code. It's multiplied by 1.05 in HSE06 and 0.91 in PBEsol, as fitted to their distant force constants.", "Its third- and fourth-order constants were fitted to the forces in small, randomly shaken supercells, in r²SCAN and in PBEsol. HSE06 has no fit of its own. It takes r²SCAN's, with the third order multiplied by 1.04, the ratio of the two methods' cubic forces in one shaken supercell.", "The conductivity is the lattice's alone, with three-phonon, four-phonon and natural isotope scattering, and is a mean over directions unless one is named. Relaxation times were summed over a mesh of 29,791 wavevectors, except in the three lowest branches, which our own script summed over 6,000 distinct ones that crowd towards Γ. There the three- and four-phonon rates are interpolated, with the three-phonon ones near Γ calculated on meshes two and four times as fine. For longer waves than were calculated, both are taken to fall as the square of the frequency. What the full solution of the Boltzmann equation adds to the relaxation times' result was taken from a mesh of 9,261 wavevectors, and the tunnelling between branches was added."], "known_error": "This method missed our pass mark against measurements at 300 K. For 11 impurities that give few free carriers, r²SCAN's added thermal resistivity is typically off by a factor of 1.6, either way, where the mark was 1.5. The worst three are off by 2.5 to 3, and the conductivity itself typically by 22%. Of 21 pairs of their samples that differ clearly, 15 are in the right order. A twelfth impurity gave no result. It's much worse for dopants that give free carriers. For five in Si, 3C-SiC and GaN, the measured added resistivity is typically four times r²SCAN's, and can be far more, probably because the carriers' own scattering is left out. So these values aren't those of a crystal with that many free carriers. The change in the force constants is cut off beyond the nearest atoms, in every method alike. Against r²SCAN's own forces for a frozen sound wave, on ten dopants, that put the bonds' part of the scattering off by about 10% in the middle of the acoustic band, and by a typical factor of 1.5 (2.7 at worst) at the lowest frequencies tested, either way. Against published calculations of 12 defects, r²SCAN's added resistivity is within 40% for nine. For three shallow dopants it's about two to four times smaller than theirs, which we haven't explained."}, "results": {"r²SCAN": {"mean_conductivity_at_300_K_without_free_carriers_W_per_m_K": {"pure": 62.6, "1e17 per cm³": 61.9, "1e18 per cm³": 56.5, "1e19 per cm³": 34.6, "1e20 per cm³": 11.0, "1e21 per cm³": 2.78}, "defects_per_cm3_that_lower_it_by": {"a tenth": 1e+18, "half": 1.3e+19}, "with_1e20_defects_per_cm3": {"fall_at_300_K_percent": 82, "added_thermal_resistivity_at_300_K_m_K_per_kW": 75, "conductivity_at_300_K_with_part_of_the_scattering_W_per_m_K": {"the change of mass alone": 32.2, "the change of the bonds alone": 10.9}, "other_conductivities_W_per_m_K": {"at 200 K": {"pure": 104, "with_defects": 13.4}, "at 400 K": {"pure": 42.9, "with_defects": 9.53}, "at 600 K": {"pure": 25.1, "with_defects": 7.64}, "with boundaries that limit free paths to 20 nm, at 300 K": {"pure": 6.33, "with_defects": 3.4}, "with boundaries that limit free paths to 100 nm, at 300 K": {"pure": 17.9, "with_defects": 5.45}, "with boundaries that limit free paths to 1000 nm, at 300 K": {"pure": 42.6, "with_defects": 7.27}}, "below_which_half_of_the_heat_is_carried_by_relaxation_times_at_300_K": {"frequency_THz": {"pure": 1.9}, "free_path_nm": {"pure": 350}}, "mean_scattering_rates_of_phonons_at_300_K_per_ns": {"0.5 THz": {"by_their_mass_alone": 0.048, "in_the_pure_crystal": 1.5}, "1.5 THz": {"by_the_defects": 65, "by_their_mass_alone": 4.5, "by_their_bonds_alone": 67, "in_the_pure_crystal": 8.6}, "2 THz": {"by_the_defects": 71, "by_their_mass_alone": 17, "by_their_bonds_alone": 73, "in_the_pure_crystal": 19}, "3 THz": {"by_the_defects": 120, "by_their_mass_alone": 78, "by_their_bonds_alone": 110, "in_the_pure_crystal": 14}}}, "lowest_resonance": {"frequency_THz": 3.1}, "the_guest's_neighbours": [{"to": "2 Al", "stretching_constant_eV_per_Å2": 6.7}, {"to": "1 Al", "distance_Å": 1.95, "stretching_constant_eV_per_Å2": 3.0}, {"to": "1 Al", "distance_Å": 3.33, "stretching_constant_eV_per_Å2": 0.4}], "Sb's_neighbours_in_the_pure_crystal": [{"to": "4 Al", "distance_Å": 2.68, "stretching_constant_eV_per_Å2": 5.0}], "principal_stiffnesses_against_moving_that_atom_alone_eV_per_Å2": {"O": [4.2, 9.3, 14.1], "Sb in the pure crystal": [9.1, 9.1, 9.1]}}, "PBEsol": {"mean_conductivity_at_300_K_without_free_carriers_W_per_m_K": {"pure": 40.7, "1e17 per cm³": 40.5, "1e18 per cm³": 38.6, "1e19 per cm³": 28.4, "1e20 per cm³": 11.8, "1e21 per cm³": 3.69}, "defects_per_cm3_that_lower_it_by": {"a tenth": 2.1e+18, "half": 2.9e+19}, "with_1e20_defects_per_cm3": {"fall_at_300_K_percent": 71, "added_thermal_resistivity_at_300_K_m_K_per_kW": 60, "conductivity_at_300_K_with_part_of_the_scattering_W_per_m_K": {"the change of mass alone": 26.6, "the change of the bonds alone": 11.6}, "other_conductivities_W_per_m_K": {"at 200 K": {"pure": 68.7, "with_defects": 15.3}, "at 400 K": {"pure": 28.0, "with_defects": 9.82}, "at 600 K": {"pure": 16.6, "with_defects": 7.46}, "with boundaries that limit free paths to 20 nm, at 300 K": {"pure": 5.02, "with_defects": 2.95}, "with boundaries that limit free paths to 100 nm, at 300 K": {"pure": 12.2, "with_defects": 4.81}, "with boundaries that limit free paths to 1000 nm, at 300 K": {"pure": 25.9, "with_defects": 7.24}}, "below_which_half_of_the_heat_is_carried_by_relaxation_times_at_300_K": {"frequency_THz": {"pure": 1.3}, "free_path_nm": {"pure": 400}}, "mean_scattering_rates_of_phonons_at_300_K_per_ns": {"0.5 THz": {"by_their_mass_alone": 0.059, "in_the_pure_crystal": 1.7}, "1 THz": {"by_their_mass_alone": 0.96, "in_the_pure_crystal": 3.1}, "1.5 THz": {"by_the_defects": 64, "by_their_mass_alone": 7.8, "by_their_bonds_alone": 74, "in_the_pure_crystal": 17}, "2 THz": {"by_the_defects": 110, "by_their_mass_alone": 32, "by_their_bonds_alone": 110, "in_the_pure_crystal": 35}, "3 THz": {"by_the_defects": 130, "by_their_mass_alone": 130, "by_their_bonds_alone": 140, "in_the_pure_crystal": 35}}}, "lowest_resonance": {"frequency_THz": 2.9}, "the_guest's_neighbours": [{"to": "2 Al"}, {"to": "1 Al", "distance_Å": 1.96, "stretching_constant_eV_per_Å2": 2.8}, {"to": "1 Al", "distance_Å": 3.28, "stretching_constant_eV_per_Å2": 0.3}], "Sb's_neighbours_in_the_pure_crystal": [{"to": "4 Al", "distance_Å": 2.67, "stretching_constant_eV_per_Å2": 5.0}], "principal_stiffnesses_against_moving_that_atom_alone_eV_per_Å2": {"O": [3.3, 8.1, 14.1], "Sb in the pure crystal": [8.7, 8.7, 8.7]}}}, "structure": {"host": {"cell_in_Å": {"r²SCAN": {"a": 6.184}, "PBEsol": {"a": 6.169}}, "sites_in_r²SCAN": [["Al", "4a", 0.0, 0.0, 0.0], ["Sb", "4c", 0.25, 0.25, 0.25]], "starting_structure": "a measured one from the Crystallography Open Database"}, "the_guest's_place_in_r²SCAN_as_fractions_of_the_cell": [0.302, 0.131, 0.198], "nearby_atoms_in_r²SCAN_in_Å_from_the_guest_with_x_along_a_and_y_in_the_plane_of_a_and_b": [["O", 0.0, 0.0, 0.0], ["Al", -1.39, -0.77, -0.98], ["Al", 0.98, -0.77, 1.39], ["Al", 0.3, 1.9, -0.3], ["Al", -1.59, 2.46, 1.59], ["Sb", 2.78, -2.38, 0.24], ["Sb", -0.24, -2.38, -2.78], ["Sb", 2.55, 0.83, -2.55], ["Sb", -3.27, -2.27, 0.32], ["Sb", -0.32, -2.28, 3.27], ["Sb", -3.2, 0.69, -2.56], ["Sb", 2.56, 0.69, 3.2], ["Al", 1.27, -3.97, -1.27], ["Sb", 2.53, 3.65, 0.32], ["Sb", -0.32, 3.65, -2.54], ["Al", 1.32, -0.78, -4.27], ["Al", 4.27, -0.78, -1.32], ["Sb", -3.24, 0.87, 3.24], ["Al", -1.87, -3.93, 1.87]]}, "notes": {"on all the methods": ["These values are for this defect alone, spread at random, with no clusters or precipitates. The higher concentrations may be far more than the crystal can dissolve.", "A charged defect comes with free carriers or with other defects that balance its charge, and their own scattering is left out, as is any heat that carriers conduct. For a shallow dopant, the free carriers can scatter more than the dopant does.", "The charge's pull on the ions is included only within the supercell. In 16 tests in r²SCAN, carrying it on to 11 Å by Coulomb's law typically raised the added resistivity by about 10% (from −4 to +21%), so it's probably a little low here, unless other charges screen that pull. The rates at the lowest frequencies typically rose by half, and at most nearly threefold, while some others fell. In 56 more tests it moved the lowest resonance by over 10% in about a tenth, and at most by a factor of two.", "In r²SCAN the guest has moved 0.9 Å off the site of the Sb that it replaces, so it isn't a plain substitution.", "Spin–orbit coupling is left out.", "In r²SCAN, the added resistivity at 1e20 per cm³ changes by 2% without the finest mesh of wavevectors, by relaxation times, and by under 0.1% if the second neighbours' own force constants come from the strain alone.", "The pure crystal's own force constants and scattering rates were calculated once beforehand, in 218 core-hours, which the runs below leave out.", "VASP prints its BRMIX warning once in a charged cell's first, rough run, since that starts from neutral atoms' density. That one is harmless."]}, "run_times": ["r²SCAN relaxation in VASP, 3 runs (64 to 216 atoms): 980 to 1,631 s each on 32 vCPUs (AMD EPYC, Intel Xeon).", "r²SCAN relaxation in VASP (64 atoms): 80 s on 16 vCPUs (Intel Xeon).", "r²SCAN force constants in VASP, 2 runs (64 atoms): 665 to 2,309 s each on 16 vCPUs (AMD EPYC, Intel Xeon).", "the change in the force constants, and the supercell's stability, 4 runs: 1 to 2 s each on 4 vCPUs (AMD EPYC, Intel Xeon).", "r²SCAN force constants in VASP, 11 runs (216 atoms): 1,388 to 2,612 s each on 32 vCPUs (AMD EPYC, Intel Xeon).", "the change in the force constants, matched between the supercells, 3 runs: 2 s each on 4 vCPUs (AMD EPYC).", "the T-matrix, and the Boltzmann equation in phono3py, 3 runs: 392 to 524 s each on 16 vCPUs (AMD EPYC).", "the scattering's phase shifts, for any resonances, 3 runs: 68 to 77 s each on 16 vCPUs (Intel Xeon).", "HSE06 relaxation in VASP (64 atoms): 362 s on 16 vCPUs (AMD EPYC).", "HSE06 force constants in VASP, 4 runs (64 atoms): 971 to 2,141 s each on 16 vCPUs (AMD EPYC, Intel Xeon).", "PBEsol relaxation in VASP (64 atoms): 189 s on 16 vCPUs (Intel Xeon).", "PBEsol force constants in VASP (64 atoms): 1,204 s on 16 vCPUs (AMD EPYC)."]}